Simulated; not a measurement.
{"formula": "Sn5AsP4", "space_group": "Immm", "property": "Bader charges", "method": {"name": "r²SCAN, with Bader's analysis of the density", "program": "our DFT code", "known_error": "In our tests on over 100 crystals, our DFT code's and VASP's mean charges of an element differed by 0.01 e in the median, and by about 0.3 e at most, in perchlorates, where our DFT code's match a calculation with all the electrons."}, "notes": ["Sites are numbered by element in the order of the structure's list, and are given only where an element's atoms differ by 0.05 e or more.", "A Bader charge is not an oxidation state: in a salt it's usually smaller, and in an alloy it also counts how the atoms share the space.", "Our own script averages the atoms' charges, and gives any maximum of the density on a bond between two like atoms of a non-metal or metalloid to those atoms.", "Electrons between the atoms, as in an electride, count as an atom's unless the density has a maximum there.", "The values leave out spin–orbit coupling."], "values": {"mean_charges_e": {"Sn": 0.89, "As": -0.75, "P": -0.92}, "charges_of_unlike_sites_e": {"Sn1": 0.86, "Sn2": 0.92, "Sn3": 0.87}, "mean_basin_volumes_Å3": {"Sn": 20.0, "As": 24.6, "P": 23.5}}, "structure": {"cell": {"a": 3.951, "b": 5.581, "c": 19.83}, "sites": [["Sn", "2a", 0, 0, 0], ["Sn", "4i", 0, 0, 0.1988], ["Sn", "4i", 0, 0, 0.3958], ["As", "2d", 0.5, 0, 0.5], ["P", "4j", 0.5, 0, 0.1006], ["P", "4j", 0.5, 0, 0.2987]], "relaxed_in": "r²SCAN", "starting_structure": "a calculated one from the Alexandria database"}, "ground_state": {"method": "r²SCAN", "program": "our DFT code", "energy_above_hull_meV_per_atom": 52, "magnetic_order": "none"}, "run_times": {"this_property": ["Our DFT code, r²SCAN single point with Bader charges (10 atoms, 392 k-points): 24 s on 4 vCPUs (AMD EPYC)."]}}